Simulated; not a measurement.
{"formula": "AgAlSe2", "space_group": "P4_2/m", "property": "lattice thermal conductivity", "of": {"temperature_K": 300}, "method": {"name": "the phonons' Boltzmann equation with three-phonon, four-phonon and isotope scattering, and wave-like tunnelling between branches, on forces from r²SCAN+rVV10", "program": "The DFT code, phono3py 4.13 and FourPhonon 1.3, with our own scripts for the force constants", "known_error": "In our test of r²SCAN near 300 K on 7 crystals with such strongly damped phonons, it was typically a factor of 1.4 from the measured value, and mostly too low."}, "notes": ["The crystal is taken as perfectly ordered, and any mixing of its elements on one kind of site, as in a solid solution, would usually lower the conductivity, and greatly if their masses differ widely.", "The conductivity is a mean over directions, for the perfect lattice as it is at 0 K, whether or not that survives to this temperature.", "The force constants were fitted to the forces in 140 randomly displaced supercells, with Born charges found by perturbation theory with r²SCAN.", "The strongest bonds set the cubic forces' share, which says little of a loosely held atom.", "The carriers' medians are weighted by the heat that each mode carries, and that of the free path needn't be the product of the other two. These medians follow whichever modes still carry the heat, so more scattering can raise them.", "The carriers' speed along a direction is only its part that way, and the figures that name no direction are of the mean.", "Branches are counted from the lowest at each wavevector.", "The phonons' mesh has 1,331 wavevectors, and a listed mode's share of the heat is that of all its equivalent wavevectors together. The modes nearest Γ also stand for the longer waves that the mesh misses, so their shares, and those of the lowest frequencies, depend on the mesh. The four-phonon rates are sampled at random, so the lifetime and share of a mode that is scattered mostly that way can be far off.", "Tunnelling between branches is in the conductivity, and is left out of the shares of the heat and of the medians.", "The grains' walls are taken to scatter every phonon. The values by axis within one grain have the bulk crystal's tunnelling.", "Wavevectors q are in the reciprocal axes of the conventional cell.", "The remaining notes are on the crystal's structure and ground state.", "r²SCAN+rVV10 puts Cu's and Ag's filled d levels too high, so such a compound's gap is typically 0.6 to 1.1 eV too narrow, and can close."], "caution": "Some of these results are doubtful; see the notes after them.", "values": {"conductivity_W_per_m_K": 2.0, "conductivity_by_axis_W_per_m_K": {"a": 1.0, "b": 1.0, "c": 3.8}, "isotopically_pure_conductivity_W_per_m_K": 2.0, "conductivity_in_100_nm_grains_W_per_m_K": 1.7, "conductivity_by_axis_within_one_100_nm_grain_W_per_m_K": {"a": 0.87, "b": 0.87, "c": 3.3}, "frequency_below_which_heat_is_carried_in_100_nm_grains_cm-1": {"50%": 68, "90%": 158}, "percent_of_heat_by_the_lowest_three_branches_in_100_nm_grains": 27, "lattice_thermal_diffusivity_mm2_per_s": 1.5, "isochoric_heat_capacity_MJ_per_m3_K": 1.36, "heat_carriers": {"median_free_path_nm": 12, "median_speed_km_per_s": 1.9, "median_lifetime_ps": 5.1, "percent_of_heat_capacity_that_carries_half_the_heat": 4.4}, "heat_carriers_along_the_best_direction": {"median_speed_km_per_s": 2.5, "median_lifetime_ps": 4.6, "percent_of_heat_capacity_that_carries_half_the_heat": 2.7}, "heat_carriers_along_the_worst_direction": {"median_speed_km_per_s": 0.97, "median_lifetime_ps": 9.8, "percent_of_heat_capacity_that_carries_half_the_heat": 1.4}, "frequency_below_which_heat_is_carried_cm-1": {"50%": 66, "90%": 149}, "percent_of_heat_by_frequency_cm-1": {"0 to 50": 42, "50 to 100": 34, "100 to 150": 15, "150 to 200": 3, "200 to 250": 0, "250 to 300": 0, "300 to 350": 2, "over 350": 5}, "percent_of_heat_by_branch": {"1": 14, "2": 13, "3": 7, "4": 3, "5": 2, "6": 5, "7 to 24": 57}, "modes_that_carry_the_most_heat": [{"branch": 3, "at": "q = (1/11, 0, 1/11)", "equivalent_wavevectors": 8, "frequency_cm-1": 17, "speed_km_per_s": 2.7, "lifetime_ps": 23, "percent_of_heat": 1.6}, {"branch": 2, "at": "q = (2/11, 0, 1/11)", "equivalent_wavevectors": 8, "frequency_cm-1": 17, "speed_km_per_s": 2.1, "lifetime_ps": 47, "percent_of_heat": 1.5}, {"branch": 2, "at": "q = (1/11, 0, 1/11)", "equivalent_wavevectors": 8, "frequency_cm-1": 11, "speed_km_per_s": 1.9, "lifetime_ps": 41, "percent_of_heat": 1.3}, {"branch": 2, "at": "q = (1/11, 2/11, 1/11)", "equivalent_wavevectors": 8, "frequency_cm-1": 17, "speed_km_per_s": 2.0, "lifetime_ps": 34, "percent_of_heat": 1.0}, {"branch": 3, "at": "q = (1/11, 0, 0)", "equivalent_wavevectors": 4, "frequency_cm-1": 12, "speed_km_per_s": 2.3, "lifetime_ps": 34, "percent_of_heat": 1.0}, {"branch": 2, "at": "q = (1/11, 0, 0)", "equivalent_wavevectors": 4, "frequency_cm-1": 7, "speed_km_per_s": 1.4, "lifetime_ps": 86, "percent_of_heat": 0.9}, {"branch": 1, "at": "q = (1/11, 0, 1/11)", "equivalent_wavevectors": 8, "frequency_cm-1": 8, "speed_km_per_s": 1.3, "lifetime_ps": 52, "percent_of_heat": 0.9}, {"branch": 2, "at": "q = (1/11, 1/11, 1/11)", "equivalent_wavevectors": 8, "frequency_cm-1": 15, "speed_km_per_s": 1.6, "lifetime_ps": 39, "percent_of_heat": 0.8}], "heat_capacity_weighted_anharmonic_linewidth_percent_of_frequency": 4.2, "that_linewidth_without_four_phonon_scattering_percent": 1.3, "cubic_forces_at_classical_thermal_displacements_percent_of_harmonic": 20, "four_phonon_percent_of_heat_carrying_phonons_scattering": 25, "tunnelling_percent_of_conductivity": 5}, "structure": {"cell": {"a": 6.095, "c": 6.073}, "sites": [["Ag", "2c", 0, 0.5, 0], ["Al", "2e", 0, 0, 0.25], ["Se", "4j", 0.2521, 0.177, 0]], "relaxed_in": "r²SCAN+rVV10", "starting_structure": "a calculated one from the Open Quantum Materials Database"}, "ground_state": {"method": "r²SCAN+rVV10", "program": "dft", "energy_above_hull_meV_per_atom": 97, "magnetic_order": "none"}, "notes_on_the_results": {"notes": ["The conductivity would be 52% higher without four-phonon scattering, and unchanged in the relaxation-time approximation. The rise without four-phonon scattering is more than those collisions' share suggests, partly since it rests on modes with little other scattering, which are sampled coarsely.", "Our own correction for the longest sound waves, which phono3py's mesh samples poorly, gives 4% of the conductivity.", "Tunnelling isn't calculated again for the mean values without four-phonon scattering, with one isotope of each element and in grains, but is held at 0.10 W/(m K).", "By the fitted force constants, the lowest optical mode at Γ is 29 cm⁻¹, moving the atoms mostly along c, with 100% of its kinetic energy on Ag; and the lowest mode of the waves that double the cell, at X, is 15 cm⁻¹, moving the atoms mostly along c, with 52% of its kinetic energy on Se and 40% on Ag. Under 40 cm⁻¹ the fit can be off by tens of cm⁻¹, and can hide a weak instability.", "At 300 K its phonons are strongly damped. Heat then also shifts their frequencies, which is left out, and can change the value by a third or more.", "A separate calculation of its harmonic spectrum, by frozen waves, found no imaginary mode at its own wavevectors.", "The remaining notes are on the crystal's structure and ground state.", "The crystal lies 97 meV per atom above another structure of this formula, a measured one (COD 1509160) in space group I-42d."]}, "run_times": {"this_property": ["Drawing of randomly displaced supercells: 1 s on 4 vCPUs (AMD EPYC).", "r²SCAN+rVV10 single point, 114 runs: from 8 s (24 atoms, 12 k-points) to 27 s (40 atoms, 18 k-points) on 16 vCPUs, summing to 26 min.", "r²SCAN+rVV10 single point, 30 runs: from 19 s (24 atoms, 2×2×2 k-mesh) to 37 s (32 atoms, 6 k-points) on 4 vCPUs (AMD EPYC), summing to 12 min.", "r²SCAN DFPT permittivity and Born charges with their ground state (8 atoms, 48 k-points, further k-points of its own for the field's response): 15 s on 16 vCPUs (AMD EPYC).", "phono3py and FourPhonon, phonon Boltzmann transport with three-phonon scattering and randomly sampled four-phonon processes, after a fit of force constants to given forces (8 atoms, 1,331 three-phonon q-points): 3.1 min on 16 vCPUs (AMD EPYC).", "Together these used 8.5 vCPU-hours."]}}